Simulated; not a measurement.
{"formula": "GaNb4S8", "space_group": "F-43m", "property": "relaxed structure and ground state", "method": {"name": "AM05", "program": "VASP 6.6.1", "in_general": "The crystal is relaxed with density functional theory in VASP, a plane-wave PAW code, using AM05, a GGA functional, with spin. DFT starts from a learned potential's guess (PET-MAD or PET-OMat) where that lies near the starting structure, and from the starting structure too where the guess goes far. A few collinear magnetic orders are tried wherever a moment survives, and the relaxation keeps the starting symmetry unless such an order lowers it. All this is at 0 K, for perfectly ordered crystals, without zero-point energy, spin–orbit coupling, a Hubbard U or long-range dispersion forces. VASP gives the energies, forces and stresses, and our own optimiser moves the atoms and the cell, with the stress corrected for the finite cutoff."}, "structure": {"cell": {"a": 9.933}, "sites": [["Ga", "4a", 0, 0, 0], ["Nb", "16e", 0.3946, 0.3946, 0.3946], ["S", "16e", 0.1336, 0.1336, 0.1336], ["S", "16e", 0.6328, 0.6328, 0.6328]], "relaxed_in": "AM05", "starting_structure": "a measured one from the Crystallography Open Database", "before_relaxation": {"space_group": "F-43m", "cell": {"a": 9.985}, "sites": [["Ga", "4a", 0, 0, 0], ["Nb", "16e", 0.3946, 0.3946, 0.3946], ["S", "16e", 0.1329, 0.1329, 0.1329], ["S", "16e", 0.6328, 0.6328, 0.6328]]}}, "values": {"volume_Å3_per_atom": 18.85, "density_g_per_cm3": 4.73, "band_gap_eV": 0.0, "magnetic_order": "none"}, "measured": ["Measured at 293 K: a = 9.985 Å (Pocha et al., Journal of the American Chemical Society, 2005; COD 4100183). The relaxed volume is 1.6% smaller. In the measured cell, the relaxed fractional coordinates put every atom within 0.02 Å of its measured place."], "notes_on_the_results": {"notes": ["Relaxed GaNb₄S₈: space group F-43m, 13 atoms in the primitive cell, 18.85 Å³ per atom, 4.73 g/cm³", "Neighbours: Ga has 4 S at 2.30 Å [GaS₄ tetrahedron]. Nb has 6 S (3 at 2.40 and 3 at 2.62 Å) and 3 Nb at 2.96 Å [NbS₆ octahedron, angles 77 to 102°]. S1 has 1 Ga at 2.30 Å and 3 Nb at 2.62 Å. S2 has 3 Nb at 2.40 Å.", "Elemental S couldn't be calculated in AM05, so there is no formation energy.", "Magnetism: no moments. No lower state came from starting with parallel spins.", "Band gap (AM05): none, so it is a metal. The density of states at the Fermi level, averaged over about 0.1 eV, is 0.46 per eV per atom."]}, "run_times": {"this_calculation": ["VASP, AM05 single point, 4 runs (13 atoms): from 27 s (3×3×3 k-mesh, spin-polarised, light settings) to 2.8 min (5×5×5 k-mesh, spin-polarised, light settings) on 16 vCPUs, summing to 4.6 min.", "The learned potential PET-OMat, finite-difference Hessian to precondition DFT's relaxation (13 atoms): 9 s on 4 vCPUs (Intel Xeon).", "VASP, AM05 relaxation (13 atoms, 5×5×5 k-mesh, 4 steps): 1.7 min on 16 vCPUs (Intel Xeon).", "VASP, AM05 single point with band energies (13 atoms, 6×6×6 k-mesh, bands at 32 k-points): 3.9 min on 16 vCPUs (AMD EPYC).", "Together these used 2.7 vCPU-hours."]}}